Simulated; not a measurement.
{"formula": "NaScF4", "space_group": "P3_1", "property": "band gap under pressure", "method": {"name": "r²SCAN, from cells of slightly less and more volume with the shape and atoms relaxed, at 0 K", "program": "dft", "known_error": "In our tests of r²SCAN on nine mostly stiff crystals without moments, the gap's dE/d ln V was on average 1.0 eV from the measured one and its dE/dP 7 meV per GPa, though a soft crystal's error per GPa can be many times that."}, "notes": ["The remaining notes are on the crystal's structure and ground state.", "The gap of a halide in r²SCAN is typically 25 to 35% too narrow, by our tests."], "caution": "Some of these results are doubtful; see the notes after them.", "structure": {"cell": {"a": 7.469, "c": 9.236}, "sites": [["Na", "3a", 0.0077, 0.1711, 0], ["Na", "3a", 0.1621, 0.499, 0.6997], ["Sc", "3a", 0.0339, 0.6934, 0.0247], ["Sc", "3a", 0.5002, 0.1514, 0.0307], ["F", "3a", 0.018, 0.241, 0.2468], ["F", "3a", 0.1451, 0.462, 0.4539], ["F", "3a", 0.1659, 0.5308, 0.9488], ["F", "3a", 0.1761, 0.0394, 0.4133], ["F", "3a", 0.3423, 0.2554, 0.1505], ["F", "3a", 0.3757, 0.3668, 0.5901], ["F", "3a", 0.498, 0.3708, 0.8939], ["F", "3a", 0.6017, 0.3947, 0.374]], "relaxed_in": "r²SCAN", "starting_structure": "a calculated one from the Materials Cloud three-dimensional crystals database, as copied in the data set Massive Atomic Diversity"}, "values": {"gap_slope_with_pressure_meV_per_GPa": null, "gap_slope_with_log_volume_eV": null, "least_direct_gap_slope_with_log_volume_eV": null, "hydrostatic_bulk_modulus_GPa": 66.0}, "ground_state": {"method": "r²SCAN", "program": "dft", "energy_above_hull_meV_per_atom": 6, "band_gap_eV": 7.0, "magnetic_order": "none"}, "notes_on_the_results": {"notes": ["With 2% less and more volume (steps of 0.02 in ln V), and the shape and atoms relaxed, the pressure changes by +1.37 and −1.27 GPa, which is a bulk modulus of 66.0 GPa. Each 1% of volume changes a by 0.32% and c by 0.36%.", "The r²SCAN gap changes by +55 meV when squeezed and by −73 meV when stretched. Those make no single slope. The squeezed side alone gives a dE/d ln V of −2.75 eV and the stretched side −3.67, and neither counts as a result.", "The least direct gap changes by +54 meV when squeezed and by −81 meV when stretched. Those make no single slope. The squeezed side alone gives a dE/d ln V of −2.68 eV and the stretched side −4.07, and neither counts as a result.", "The remaining notes are on the crystal's structure and ground state.", "The crystal lies 6 meV per atom above another structure of this formula, in space group P3_1 too but with its atoms arranged differently."]}, "run_times": {"this_property": ["r²SCAN relaxation in a fixed cell, 5 runs (36 atoms, 100 k-points): from 22 s (2 steps) to 50 s (5 steps) on 16 vCPUs (AMD EPYC), summing to 2.9 min.", "r²SCAN single point with band energies, 3 runs (36 atoms, 18 k-points): from 11 s to 13 s (both of those: bands at 16 k-points) on 16 vCPUs (AMD EPYC), summing to 35 s.", "Together these used 56 vCPU-minutes."]}}